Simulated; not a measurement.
{"formula": "Sn2SbAs", "space_group": "R3m", "property": "Bader charges", "method": {"name": "r²SCAN+rVV10, with Bader's analysis of the density", "program": "our DFT code", "known_error": "In our tests on over 100 crystals, our DFT code's and VASP's mean charges of an element differed by 0.01 e in the median, and by about 0.3 e at most, in perchlorates, where our DFT code's match a calculation with all the electrons."}, "notes": ["A Bader charge is not an oxidation state: in a salt it's usually smaller, and in an alloy it also counts how the atoms share the space.", "Our own script averages the atoms' charges, and gives any maximum of the density on a bond between two like atoms of a non-metal or metalloid to those atoms.", "Electrons between the atoms, as in an electride, count as an atom's unless the density has a maximum there.", "The values leave out spin–orbit coupling."], "values": {"mean_charges_e": {"Sn": 0.54, "Sb": -0.36, "As": -0.72}, "mean_basin_volumes_Å3": {"Sn": 23.9, "Sb": 31.0, "As": 25.7}}, "structure": {"cell": {"a": 4.049, "c": 22.082}, "sites": [["Sn", "3a", 0, 0, 0], ["Sn", "3a", 0, 0, 0.1804], ["Sb", "3a", 0, 0, 0.4219], ["As", "3a", 0, 0, 0.5932]], "relaxed_in": "r²SCAN+rVV10", "starting_structure": "a calculated one from the Alexandria database"}, "ground_state": {"method": "r²SCAN+rVV10", "program": "our DFT code", "energy_above_hull_meV_per_atom": 89, "magnetic_order": "none"}, "run_times": {"this_property": ["Our DFT code, r²SCAN+rVV10 single point with Bader charges (4 atoms, 2,048 k-points): 34 s on 4 vCPUs (AMD EPYC)."]}}